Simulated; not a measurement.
{"material": "amorphous SiO₂/largely crystalline HfO₂ with an oxide layer of 75% Ge and 25% In", "family": "dipole layers between amorphous silica and largely crystalline hafnia", "design": {"dopant": "In", "codopant": "Ge", "share": 75}, "added_cations_1e14_per_cm2": {"Ge": 5.44, "In": 1.81}, "method": "Learned potentials made this structure. NEP89 quenched the two films, and PET-MAD relaxed them, and then, with every mass set to 25 u, melted the middle of the stack at 5000 K, held it at 3200 K for 4.5 ps, cooled it to 1400 K in 9 ps and then to 100 K, and relaxed it. r²SCAN at 500 eV (PAW, Γ point, dipole correction) then relaxed it for up to 12 steps, towards 0.12 eV/Å. Atoms tagged 0 stayed where the potentials put them, and those tagged 2 moved as one body. The undoped stacks' and crystalline oxides' values were calculated beforehand in the DFT code, with the same PAW files. A threshold shift is the vacuum step of a blank, which is the same stack with a layer of HfO₂, less this stack's.", "check_against_measurements": "This method missed its check: for six elements, differences between mean shifts were 0.32 V off, where 0.25 was allowed and predicting no change gives 0.44. That supports a large change's direction, and not its size. The other quantities are unchecked. No measured shift was compared for Ge. No measured shift was compared for In.", "limits": "There is no silicon channel, gate metal or fixed charge, and the layer was put at the interface by hand. The potentials have no explicit long-range electrostatics. PET-MAD's energies favour large dipoles more than r²SCAN's do, so it probably exaggerates differences between layers. The slab's free faces can set its gap. The melt's height is fixed by an assumed volume for each oxide, which the added thickness mostly repeats.", "note": "This is one small glass. Its step scatters from glass to glass by 0.6 to 1.2 V, depending on the layer, so only the mean of many is a prediction. A state's shares are as the DFT code divides it among the atoms, and another division would give other shares.", "zero_of_the_shifts": "The blank only adds HfO₂ to HfO₂, which should shift nothing, yet its vacuum step lies 0.26 ± 0.05 V from that of the stack with no layer, for an unknown cause. So the zero of these shifts is unsure by about that much, and those from the blank were mostly more negative than the measured ones. This layer's mean shift is negative from the blank and positive from the stack with no layer, so the calculation doesn't show which way it moves a threshold.", "threshold_shift_of_all_cells_V": {"mean": -0.107, "standard_error": 0.071, "cells": 124, "mean_from_the_stack_with_no_layer": 0.168}, "r2SCAN": {"vacuum_step_hafnia_less_silica_eV": -1.834, "slab_gap_eV": 3.537, "highest_filled_state_shares": {"O": 0.95, "Si": 0.0, "Hf": 0.05, "Ge": 0.0, "In": 0.0}, "lowest_empty_state_shares": {"O": 0.54, "Si": 0.02, "Hf": 0.09, "Ge": 0.12, "In": 0.22}, "threshold_shift_V": 0.189, "largest_force_left_eV_per_angstrom": 0.216, "dopants": {"Ge": {"effective_coordination_number": 3.98, "oxygen_bond_angstrom": 1.765, "share_of_its_oxygens_on_Si": 0.3, "share_of_its_oxygens_on_Hf": 0.5}, "In": {"effective_coordination_number": 4.32, "oxygen_bond_angstrom": 2.11, "share_of_its_oxygens_on_Si": 0.44, "share_of_its_oxygens_on_Hf": 0.33}}, "Si_O_Si_bridges": 42, "oxygens_on_one_Si": 12, "O_O_bonds": 0}, "structure_from_the_learned_potentials": {"cell_angstrom": [10.5, 10.5, 29.0], "elements": "O O O O O O Si Si Si O O O Si O Si Si Si Si O O O O O Si O O O Si O O Si O O O Si O O O Si O O Si O O O O O Si Si O Si O O O O O Si O O Si O Si O Si Si Si O O Si O O O O Hf Hf O Hf Hf O O Hf O O O Hf O O O O O O O Hf O Hf O O O O O Hf Hf O O O Hf Hf Hf O Hf O Hf O O O Hf O Hf O O O O O Hf O O O O O Hf O O Hf O Hf O O O Hf O O Hf Hf O Ge O O Ge O O O O Ge In Ge O O O O O Ge Ge O O O In O", "tags": "11001100000011010001100001110101101101101100000100001011100001010101011112222112122221212122212121222122211211112112121221211112221211111111221211111111111111111111111", "positions_angstrom": [[1.86, 6.361, 13.814], [4.055, 5.914, 10.983], [2.245, 6.961, 6.05], [9.739, 0.756, 5.264], [1.353, 1.075, 11.252], [7.773, 10.103, 12.983], [4.377, 3.445, 6.832], [8.325, 4.834, 6.612], [2.793, 5.748, 6.979], [3.972, 4.904, 6.2], [1.731, 2.239, 8.902], [9.006, 8.667, 5.592], [7.793, 9.232, 14.334], [7.877, 7.701, 13.916], [6.05, 4.673, 8.84], [7.844, 0.281, 11.524], [5.438, 9.182, 6.668], [8.047, 7.608, 6.389], [8.058, 1.578, 7.035], [2.898, 3.164, 11.126], [3.14, 8.276, 10.477], [2.16, 9.079, 7.801], [0.265, 2.458, 6.84], [9.608, 6.411, 8.623], [4.755, 3.789, 8.392], [6.878, 3.649, 9.805], [1.589, 6.223, 10.459], [0.35, 10.282, 11.275], [3.973, 8.956, 5.993], [8.352, 3.898, 11.869], [6.451, 1.424, 6.912], [7.168, 10.071, 10.217], [3.466, 4.309, 13.469], [10.213, 9.863, 7.471], [9.666, 4.668, 11.241], [0.278, 3.564, 10.808], [1.187, 9.284, 5.393], [6.131, 6.119, 9.585], [3.141, 0.457, 13.8], [9.506, 5.06, 7.725], [9.364, 5.825, 10.119], [3.925, 3.179, 12.385], [5.422, 9.258, 8.311], [1.712, 4.614, 7.45], [3.032, 2.526, 6.718], [6.487, 8.022, 6.262], [5.645, 2.652, 6.2], [3.044, 6.696, 9.948], [9.346, 2.083, 6.174], [3.34, 6.514, 8.291], [2.411, 8.58, 6.265], [6.914, 4.845, 7.459], [6.776, 5.866, 12.46], [8.411, 7.38, 7.998], [0.547, 9.474, 9.897], [0.486, 9.131, 12.411], [1.54, 2.522, 10.514], [0.404, 7.352, 8.394], [8.251, 6.157, 5.675], [1.647, 2.975, 7.473], [6.047, 0.08, 6.109], [4.161, 9.181, 11.385], [5.942, 1.275, 8.445], [6.917, 3.24, 11.354], [10.173, 9.781, 5.85], [5.809, 10.425, 9.373], [8.738, 3.546, 5.69], [4.627, 10.475, 10.502], [0.667, 8.96, 8.415], [5.449, 3.561, 11.984], [5.451, 8.22, 11.677], [1.618, 0.683, 14.24], [2.084, 9.195, 19.865], [2.069, 4.431, 22.204], [9.066, 4.425, 22.21], [0.317, 0.29, 21.912], [0.323, 7.014, 23.305], [5.461, 5.497, 18.401], [2.085, 1.517, 19.671], [7.32, 5.54, 21.925], [8.892, 0.125, 17.69], [7.32, 0.291, 21.919], [5.572, 5.871, 23.736], [0.302, 3.011, 21.721], [3.819, 1.762, 23.305], [9.934, 8.708, 17.724], [2.067, 0.622, 23.722], [2.007, 4.139, 20.049], [5.566, 3.059, 23.69], [1.303, 8.337, 15.903], [2.078, 8.314, 23.668], [3.836, 8.264, 21.717], [0.314, 1.763, 23.304], [7.214, 9.571, 17.9], [3.827, 7.016, 23.305], [9.142, 3.988, 20.104], [9.073, 8.312, 23.682], [3.976, 0.32, 15.273], [2.073, 5.875, 23.728], [2.061, 3.061, 23.671], [5.573, 9.676, 22.201], [10.34, 7.825, 19.603], [9.069, 0.616, 23.73], [3.822, 0.291, 21.91], [5.577, 8.313, 23.68], [7.372, 2.902, 19.629], [7.263, 8.39, 19.594], [5.572, 4.426, 22.213], [5.513, 9.42, 20.139], [4.024, 2.635, 19.582], [0.935, 6.511, 18.679], [2.268, 0.055, 18.329], [5.564, 0.616, 23.728], [2.828, 2.909, 15.727], [0.596, 0.616, 17.312], [7.316, 1.762, 23.312], [8.996, 1.618, 19.104], [9.068, 9.676, 22.203], [7.031, 3.919, 17.826], [9.076, 5.869, 23.734], [3.827, 3.012, 21.724], [0.753, 3.51, 17.796], [3.824, 5.538, 21.92], [0.248, 2.808, 19.577], [5.657, 4.232, 20.091], [5.772, 6.945, 19.766], [7.775, 4.279, 15.045], [9.06, 3.06, 23.688], [7.315, 3.009, 21.727], [2.071, 9.68, 22.197], [9.043, 9.515, 20.011], [0.319, 5.537, 21.919], [4.012, 8.135, 19.643], [3.873, 1.737, 13.111], [2.091, 5.032, 18.19], [5.765, 1.729, 19.579], [0.616, 3.689, 14.584], [9.09, 9.496, 15.417], [8.315, 5.806, 13.865], [3.62, 6.439, 18.602], [0.317, 8.262, 21.719], [7.325, 7.016, 23.312], [5.3, 8.662, 16.454], [7.326, 8.261, 21.722], [7.351, 3.109, 16.24], [9.954, 5.662, 12.547], [3.741, 1.386, 17.772], [2.199, 4.393, 14.653], [3.459, 9.693, 12.782], [6.018, 6.964, 17.103], [8.652, 6.93, 19.571], [2.438, 5.538, 16.078], [4.198, 1.867, 16.129], [0.826, 1.967, 15.705], [10.047, 8.08, 16.045], [9.599, 6.544, 15.44], [9.403, 0.489, 11.231], [5.748, 2.515, 15.796], [6.481, 9.553, 15.187], [8.449, 1.732, 16.433], [5.698, 6.508, 11.284], [2.42, 7.17, 15.256], [3.984, 7.836, 15.248], [7.078, 1.68, 11.644], [3.874, 9.212, 17.887], [0.952, 7.188, 12.119], [4.003, 4.005, 18.108]]}, "structure_after_r2SCAN": {"cell_angstrom": [10.5, 10.5, 29.0], "elements": "O O O O O O Si Si Si O O O Si O Si Si Si Si O O O O O Si O O O Si O O Si O O O Si O O O Si O O Si O O O O O Si Si O Si O O O O O Si O O Si O Si O Si Si Si O O Si O O O O Hf Hf O Hf Hf O O Hf O O O Hf O O O O O O O Hf O Hf O O O O O Hf Hf O O O Hf Hf Hf O Hf O Hf O O O Hf O Hf O O O O O Hf O O O O O Hf O O Hf O Hf O O O Hf O O Hf Hf O Ge O O Ge O O O O Ge In Ge O O O O O Ge Ge O O O In O", "tags": "11001100000011010001100001110101101101101100000100001011100001010101011112222112122221212122212121222122211211112112121221211112221211111111221211111111111111111111111", "positions_angstrom": [[2.078, 6.536, 13.506], [4.078, 5.95, 10.952], [2.245, 6.961, 6.05], [9.739, 0.756, 5.264], [1.39, 1.123, 11.224], [7.884, 9.832, 12.684], [4.377, 3.445, 6.832], [8.325, 4.834, 6.612], [2.793, 5.748, 6.979], [3.972, 4.904, 6.2], [1.731, 2.239, 8.902], [9.006, 8.667, 5.592], [7.736, 9.342, 14.203], [7.505, 7.752, 14.311], [6.05, 4.673, 8.84], [7.889, 0.272, 11.385], [5.438, 9.182, 6.668], [8.047, 7.608, 6.389], [8.058, 1.578, 7.035], [2.921, 3.254, 11.018], [3.107, 8.289, 10.422], [2.16, 9.079, 7.801], [0.265, 2.458, 6.84], [9.608, 6.411, 8.623], [4.755, 3.789, 8.392], [6.931, 3.63, 9.743], [1.588, 6.21, 10.415], [0.353, 10.362, 11.236], [3.973, 8.956, 5.993], [8.378, 3.9, 11.822], [6.451, 1.424, 6.912], [7.2, 10.083, 10.094], [3.61, 4.432, 13.297], [10.213, 9.863, 7.471], [9.677, 4.7, 11.223], [0.298, 3.604, 10.792], [1.187, 9.284, 5.393], [6.142, 6.131, 9.542], [3.063, 0.569, 13.604], [9.506, 5.06, 7.725], [9.339, 5.842, 10.101], [3.987, 3.265, 12.239], [5.422, 9.258, 8.311], [1.712, 4.614, 7.45], [3.032, 2.526, 6.718], [6.487, 8.022, 6.262], [5.645, 2.652, 6.2], [3.038, 6.696, 9.926], [9.346, 2.083, 6.174], [3.34, 6.514, 8.291], [2.411, 8.58, 6.265], [6.914, 4.845, 7.459], [6.898, 6.063, 12.318], [8.411, 7.38, 7.998], [0.568, 9.472, 9.904], [0.414, 9.223, 12.394], [1.553, 2.573, 10.489], [0.404, 7.352, 8.394], [8.251, 6.157, 5.675], [1.647, 2.975, 7.473], [6.047, 0.08, 6.109], [4.114, 9.217, 11.311], [5.942, 1.275, 8.445], [6.981, 3.211, 11.287], [10.173, 9.781, 5.85], [5.802, 10.433, 9.342], [8.738, 3.546, 5.69], [4.622, 10.509, 10.46], [0.667, 8.96, 8.415], [5.526, 3.614, 11.882], [5.415, 8.282, 11.614], [1.555, 0.868, 14.042], [2.065, 9.272, 19.433], [2.029, 4.463, 21.739], [9.026, 4.457, 21.745], [0.277, 0.322, 21.447], [0.282, 7.047, 22.84], [5.445, 5.599, 18.108], [2.037, 1.578, 19.263], [7.28, 5.572, 21.46], [8.9, 0.183, 17.361], [7.28, 0.323, 21.454], [5.531, 5.903, 23.271], [0.261, 3.043, 21.256], [3.778, 1.794, 22.84], [10.046, 8.824, 17.325], [2.027, 0.654, 23.257], [1.961, 4.199, 19.6], [5.526, 3.091, 23.225], [1.524, 8.588, 15.531], [2.037, 8.347, 23.203], [3.796, 8.296, 21.252], [0.273, 1.795, 22.839], [7.179, 9.715, 17.473], [3.787, 7.049, 22.84], [9.121, 4.048, 19.648], [9.032, 8.344, 23.217], [3.91, 0.426, 15.054], [2.033, 5.907, 23.263], [2.02, 3.093, 23.206], [5.532, 9.708, 21.736], [10.301, 7.873, 19.175], [9.028, 0.649, 23.265], [3.781, 0.323, 21.445], [5.537, 8.345, 23.215], [7.364, 2.942, 19.196], [7.165, 8.307, 19.066], [5.532, 4.458, 21.748], [5.498, 9.441, 19.658], [4.021, 2.694, 19.153], [0.974, 6.612, 18.278], [2.235, 0.138, 17.899], [5.523, 0.648, 23.263], [2.789, 3.097, 15.433], [0.548, 0.766, 16.97], [7.276, 1.795, 22.847], [8.992, 1.673, 18.762], [9.028, 9.708, 21.738], [6.985, 4.051, 17.464], [9.035, 5.901, 23.269], [3.786, 3.044, 21.259], [0.713, 3.608, 17.331], [3.784, 5.571, 21.455], [0.232, 2.86, 19.129], [5.618, 4.248, 19.668], [5.638, 6.9, 19.614], [7.816, 4.448, 14.834], [9.019, 3.092, 23.223], [7.274, 3.042, 21.262], [2.03, 9.712, 21.732], [8.966, 9.541, 19.508], [0.278, 5.569, 21.454], [3.967, 8.203, 19.196], [3.88, 1.813, 12.938], [2.089, 5.115, 17.772], [5.758, 1.777, 19.108], [0.647, 3.918, 14.19], [9.131, 9.681, 15.119], [8.314, 6.013, 13.77], [3.626, 6.54, 18.112], [0.276, 8.294, 21.254], [7.284, 7.048, 22.847], [5.448, 8.98, 16.2], [7.286, 8.293, 21.257], [7.306, 3.202, 15.914], [9.946, 5.77, 12.461], [3.704, 1.515, 17.404], [2.22, 4.623, 14.31], [3.358, 9.747, 12.664], [6.179, 7.386, 17.215], [8.639, 6.943, 19.098], [2.483, 5.718, 15.754], [4.151, 2.047, 15.777], [0.757, 2.244, 15.432], [10.259, 8.347, 15.624], [9.878, 6.834, 14.943], [9.429, 0.605, 11.095], [5.703, 2.683, 15.398], [6.486, 10.06, 14.902], [8.408, 1.857, 16.136], [5.706, 6.589, 11.204], [2.635, 7.352, 14.96], [4.254, 7.867, 15.048], [7.103, 1.651, 11.64], [3.874, 9.357, 17.48], [0.896, 7.306, 11.964], [3.999, 4.108, 17.722]]}, "run_times": ["melt and quench of 2 cells with the learned potential PET-MAD, 64 runs (167 atoms): 2,345 to 8,513 s each on 4 vCPUs (AMD EPYC, Intel Xeon).", "r²SCAN relaxation, 126 runs (167 atoms): 116 to 744 s each on 16 vCPUs (AMD EPYC, Intel Xeon).", "HSE06 single point, 4 runs (167 atoms): 436 to 985 s each on 16 vCPUs (AMD EPYC, Intel Xeon).", "r²SCAN relaxation (167 atoms): 988 s on 16 vCPUs (Intel Xeon)."]}